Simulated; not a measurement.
{"material": "amorphous Si₀.₆In₀.₄O₁.₈ on 4H-SiC", "family": "amorphous insulators on GaN and silicon carbide", "design": {"channel": "4H-SiC", "host": "Si", "guest": "In", "share": 0.4, "nitrogen": 0}, "what": "band alignment of amorphous Si₀.₆In₀.₄O₁.₈ on 4H-SiC(0001)", "method": "The line-up is the mean of 10 stacks in r²SCAN, and the insulator's edges are the median of 6 vibrating cells in dielectric-dependent PBE0. All were quenched with the learned potential PET-MAD. The channel's edges are HSE06's, with spin–orbit coupling. The code is our DFT code, but for the channel's lattice and spin–orbit shift and the permittivity, which are VASP's. The interfaces are abrupt, with no interlayer. A stack has a gap if r²SCAN gives it over 0.3 eV at its one k-point. The others are averaged in, and the barriers are unsound if they are the majority. The optical permittivity is from r²SCAN in VASP.", "check_against_measurements": {"summary": "Barriers for holes were compared with 18 photoemission values from three groups, mostly of simple oxides on GaN. A change of insulator within one group's values was 0.63 eV off, against 1.03 eV for predicting no change, but among the metal oxides alone it was hardly better than predicting no change. Barriers for electrons failed the same check (1.6 eV off, no better than no change), and oxynitrides, the interface's own dipole and the other properties are unchecked.", "properties": {"barrier for holes": {"bar": "missed, with an error in a change of 0.63 eV, where 0.5 was allowed and predicting no change gives 1.03", "least_change_taken_as_resolved": "0.65 eV"}}, "failed": {"barrier for electrons": "an error in a change of 1.63 eV, against a bar of 0.50 and 1.60 for predicting no change"}}, "known_limit": "Against 12 measured cases on GaN and SiC, ten of this method's conduction edges were within about 0.8 eV, as often high as low. MgO's was about 3 eV too low, and that of an oxide of Al and Ti 1.5 eV too high. So a change in the barrier for electrons between insulators was no better than predicting none.", "caveats": ["By our own rule, a cell is partly crystallised if its cations' strongest Bragg peak is over half a perfect crystal's. Glassy ones have 0.15 to 0.4 of it, and some lie between.", "The hybrid's gaps of these glasses can miss those of real films by about 2 eV either way. Silica's is 9.9 eV against a measured 8.9 (Afanas'ev and Stesmans, 2000), and MgO's barriers on GaN are 2.3 eV for holes and 0.1 for electrons, against a measured 1.2 and 2.8 (Supardan and colleagues, 2019)."], "against_photoemission": "This very pair wasn't compared. In the check's SiO₂ on 4H-SiC, the insulator's conduction edge over the channel's valence edge is 0.13 eV above one group's measured value, and the barrier for holes is 0.88 eV above one group's measured value. This design may miss by another amount.", "percent_of_stacks_with_a_gap": 90.0, "channel_gap_ev": 3.137, "values": {"electron_barrier_ev": -0.571, "hole_barrier_ev": 3.191, "insulator_gap_ev": 5.757, "density_g_cm3": 3.767, "optical_permittivity": 2.722}, "standard_errors_of_sampling": {"electron_barrier_ev": 0.124, "hole_barrier_ev": 0.124, "insulator_gap_ev": 0.03, "density_g_cm3": 0.033, "optical_permittivity": 0.026}, "partly_crystallised_but_counted_with_the_rest": {"stacks": "0 of 10", "cells_of_the_glass": "0 of 6"}, "definitions": "The barrier for holes is the channel's valence edge less the insulator's, and that for electrons is the insulator's conduction edge less the channel's. By our own rule, the glass's valence edge passes over one filled level for every 20 anions, which in oxides usually puts it 0.2 to 0.7 eV under the highest, and with nitrogen can put it further. Its conduction edge passes over up to as many empty levels that are spread over fewer than ten atoms.", "run_times": ["r²SCAN and HSE06 on the channel's crystal in our DFT code (8 atoms): 8 s on 16 vCPUs (Intel Xeon).", "melt, quench and vibrations of the glass with PET-MAD, 6 runs (112 atoms): 920 to 2,417 s each on 4 vCPUs (AMD EPYC, Intel Xeon).", "r²SCAN relaxation of the glass in our DFT code, 6 runs (112 atoms): 175 to 340 s each on 16 vCPUs (AMD EPYC, Intel Xeon).", "levels of the glass in our DFT code, once with HSE06 and twice with dielectric-dependent PBE0, 6 runs (112 atoms): 229 to 602 s each on 16 vCPUs (AMD EPYC, Intel Xeon).", "melt and quench of the insulator on the channel with PET-MAD, 10 runs (292 atoms): 1,297 to 2,616 s each on 16 vCPUs (AMD EPYC).", "r²SCAN relaxation of the stack in our DFT code, 10 runs (388 atoms): 229 to 1,146 s each on 16 vCPUs (AMD EPYC, Intel Xeon)."]}